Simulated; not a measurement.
{"formula": "SbSI", "space_group": "Pnma", "property": "the band gap in LAK, TASK, mTASK or HLE17, semilocal stand-ins for a hybrid", "method": {"name": "a meta-GGA made for gaps, starting from the crystal as relaxed in r²SCAN+rVV10", "program": "VASP 6.6.1", "settings": {"functional": "mTASK"}, "run_in": "mTASK", "in_general": "Each meta-GGA is self-consistent on the ground state's structure and magnetic order, without spin–orbit coupling. In our tests against measured gaps, mean errors for s–p semiconductors and wide-gap insulators were: TASK +0.1 and −0.5 eV, mTASK +0.4 and +0.5, LAK −0.2 and −2.4, HLE17 −0.3 and −1.7, and r²SCAN −0.6 and −2.5. All were low for oxides with empty d shells, and TASK averaged −0.7 in oxides and fluorides. VASP gives the levels, and our own scripts find the band edges. Any check in GPAW calls Libxc through a wrapper of our own for LAK and HLE17, and makes some of its PAW files afresh."}, "structure": {"cell": {"a": 8.633, "b": 4.087, "c": 10.227}, "sites": [["Sb", "4c", 0.1176, 0.25, 0.1238], ["S", "4c", 0.346, 0.25, 0.4548], ["I", "4c", 0.0088, 0.25, 0.6731]], "relaxed_in": "r²SCAN+rVV10", "starting_structure": "a measured one from the Crystallography Open Database"}, "values": {"band_gap_in_mTASK_in_eV": 2.54, "excess_of_the_least_direct_gap_over_the_band_gap_in_mTASK_in_eV": 0.1}, "notes_on_the_results": {"notes": ["Band gap in mTASK, by VASP, on the structure that r²SCAN+rVV10 gave: 2.54 eV, indirect, from a point near k = (0.31, 0.19, 0) to the zone-boundary point k = (0.5, 0, 0.5). The least direct gap is 2.65 eV, at a point near k = (0.22, 0, 0.33). Here k is in the reciprocal axes of the conventional cell.", "Band gap in r²SCAN+rVV10 itself, by our DFT code in the ground state: 1.88 eV, indirect, from a point near k = (0, 0.2, 0) to a point near k = (0.33, 0, 0.44)."]}, "run_times": {"this_calculation": ["VASP, mTASK ground state and band-edge search (12 atoms, 36 k-points): 4.7 min on 16 vCPUs (AMD EPYC)."]}}